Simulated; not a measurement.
{"property": "formation energy and charge levels of a defect in a 2D semiconductor or insulator", "host": "monolayer WS₂ (2H)", "formula": "WS2", "defect": "Zn on a site of W beside a vacancy on a site of S", "symbol": "Zn_W–v_S", "series": ["Atoms on a site of W, beside a vacancy on a site of S, in monolayer WS₂, with what is put in changing", "Monolayers with Zn on the site of a cation beside a vacancy on the site of an anion, with the host changing"], "method": "Plane-wave PAW DFT in our DFT code, on a free-standing monolayer that repeats only in its plane, with no symmetry and no vibrations. r²SCAN+rVV10 made 74 rough relaxations in a cell of 48 sites at one k-point, from different sites, remade bonds, random moves and net spins, and from the lowest neutral shapes among 120 relaxations in a learned potential. The search had no starts from the learned potential PET-MAD. In 3,051 other cases its starts gave a neutral form over 0.1 eV (4% of a typical gap) below the other first starts' in 1.0%, and such a form of another defect in 2.4%. That test covered only neutral states. r²SCAN+rVV10 relaxed the lowest few at each charge in the main cell of 108 sites at Γ, and HSE06, which has no dispersion here, relaxed the lowest few of those, and each charge's shape at the next. r²SCAN+rVV10 also tried HSE06's lowest. rev-vdW-DF2 relaxed only r²SCAN+rVV10's lowest, or failing that HSE06's. Each of these three functionals has its own lattice, which is held. Forces were brought under 0.025 eV/Å. The charges from −2 to +2 were tried. The screened hybrid is a single point on HSE06's structure. It is r²SCAN with a share of exact exchange that follows the sheet's calculated screening, from 7% at short range to 100% at long range. Spin–orbit coupling is only in the values that name it, which are single points with any moment along the normal. Each listed charge's lowest state in the main cell was tested by our DFT code's search for lower electronic states. A charged cell is corrected to a lone defect by our own form of the dielectric-slab correction (after Komsa and others, Phys. Rev. X 4, 031044), with r²SCAN+rVV10's static polarisabilities and the far atoms' potentials.", "lab_check_and_known_error": "This kind missed its lab check for levels, sites and ionisation energies, and passed it for the type of doping. The levels were measured by tunnelling in Mo and W dichalcogenides on substrates, while these sheets are free, and are themselves uncertain by 0.1 to 0.35 eV. With spin–orbit shifts added, HSE06's one-electron levels missed 21 measured depths by 0.30 eV on average (14% of the gap, against a mark of 10%), mostly by being shallower, and ordered 87% of clearly different pairs rightly. Its charge transition levels missed 12 by 0.29 eV (15%), the screened hybrid's by 0.27 (14%), and both ordered only 55% rightly. HSE06 had the measured type of doping in 24 of 26 cases, and the site, shape or spin in 10 of 14, some of them measured on thicker crystals, and two hosts' ionisation energies missed by 3% on average. Before doubtful measurements were set aside those were 25 of 29, 10 of 15 and, for three hosts, 6%. No formation energy was checked against a measurement. In r²SCAN+rVV10, and mostly in Mo and W dichalcogenides, a cell about twice as large moved formation energies and levels by 0.02 eV on average (under 1% of the mean energy or gap), though a shallow carrier's can move by 0.2. In that functional VASP repeated 49 formation energies to 0.02 eV on average (0.7% of their mean size), and 99 levels to under 0.01 eV (0.3% of the gap). In 59 cases from across this kind, a search with three times the starts found an HSE06 state that was over 0.1 eV lower (4% of a typical gap) at 10 of 195 charges, by up to 0.85 eV, though at none in a Mo or W dichalcogenide.", "definitions": "A defect counts as named while its guests stay near their sites and no other atom leaves its own by most of a bond. Other defects of the same atoms, such as swaps, weren't searched in full. Charge transition levels are thermodynamic, between the lowest shapes and spins found at each charge, and include the weakly screened energy of charging a sheet in vacuum. Of the band gaps, only the screened hybrid's and G₀W₀'s have that energy too, so a level just beyond another method's edge (a negative depth) can be inside a free sheet's gap. The screened hybrid's depths can be a few tenths of an eV too large, as its gap is mostly wider than G₀W₀'s and lacks spin–orbit coupling. A substrate or a dielectric would narrow the gap, and make donors and acceptors shallower. A carrier spreads over the cell if its mean weight on the outer half of the atoms is over 60% of that on all. A charge that is only such a carrier isn't counted, and a method that doesn't hold a charge has no value for its levels. A defect that is positive at mid-gap acts as a donor, and one that is negative as an acceptor, while a neutral one may still be a deep trap. There two charges are given where a level lies within 0.1 eV, and a neutral defect's spread carrier counts as given up. The screening length is 2π times the in-plane polarisability. One-electron levels are Kohn–Sham eigenvalues above that method's valence band, aligned by the far atoms with no charge correction. They're among the ten bands on either side of the last filled one, less those that spread over the cell. Without spin or spin–orbit coupling each holds two electrons. HSE06's solid reservoirs have r²SCAN+rVV10's cells, which are scaled to its own minimum unless they hold layers, chains or molecules. In a limit that is rich in one of the host's elements, the monolayer sets the other's, and no further compound is considered. A method in which the monolayer is unstable against its elements has no such limits. Heights count from the bent sheet, and nearest atoms are in Å from the defect's middle, with z along the normal. Moments are Hirshfeld's. A small v is a vacancy.", "notes": ["Zn_W–v_S(0) has another spin within 0.05 eV in HSE06, so its spin is undecided.", "In HSE06 the level to the charge +2 lies well inside the valence band, and isn't listed.", "In HSE06 the charge -2 is stable over less than 0.15 eV, which is within the method's error."], "host_values": {"lattice_constants_Å": {"HSE06": [3.159], "r²SCAN+rVV10": [3.17], "rev-vdW-DF2": [3.173]}, "bonds_in_HSE06_Å": {"W–S": [2.4]}, "band_gap_eV": {"HSE06": 2.36, "screened hybrid": 2.93, "r²SCAN+rVV10": 1.97, "rev-vdW-DF2": 1.86, "r²SCAN+rVV10 with spin–orbit coupling": 1.71, "G₀W₀ from r²SCAN, on HSE06's structure": 2.7}, "valence_band_from_the_vacuum_eV": {"HSE06": -6.11, "screened hybrid": -6.43, "r²SCAN+rVV10": -5.95, "rev-vdW-DF2": -5.93, "r²SCAN+rVV10 with spin–orbit coupling": -5.72}, "static_screening_length_in_r²SCAN+rVV10_Å": 37.7, "formation_energy_eV_per_formula_unit": {"HSE06": -2.74, "r²SCAN+rVV10": -2.55, "rev-vdW-DF2": -2.49}}, "formation_energy_when_neutral_eV": {"from hcp Zn, bcc W and α-S": {"HSE06": 7.09, "r²SCAN+rVV10": 6.76, "rev-vdW-DF2": 6.74}, "on the two limits": "They are lower bounds, since a guest's own compounds with the host's elements may form first, which can raise them by several eV.", "W-rich, with Zn from hcp Zn": {"HSE06": 5.72, "r²SCAN+rVV10": 5.48, "rev-vdW-DF2": 5.5}, "S-rich, with Zn from hcp Zn": {"HSE06": 4.35, "r²SCAN+rVV10": 4.21, "rev-vdW-DF2": 4.25}}, "energy_to_part_it_into_its_two_neutral_defects_eV": {"HSE06": 1.45, "r²SCAN+rVV10": 1.4, "rev-vdW-DF2": 1.29}, "charge_with_the_Fermi_level_at_mid_gap": {"HSE06": "0", "screened hybrid": "0", "r²SCAN+rVV10": "0", "rev-vdW-DF2": "0"}, "charges_stable_within_the_gap": {"HSE06": [1, 0, -1, -2], "screened hybrid": [1, 0, -1, -2]}, "charge_transition_levels": [{"transition": "(+1/0)", "from_the_vacuum_eV": {"HSE06": -5.91, "screened hybrid": -5.93, "r²SCAN+rVV10": -5.89, "rev-vdW-DF2": -5.89, "r²SCAN+rVV10 with spin–orbit coupling": -5.82}, "above_the_valence_band_eV": {"HSE06": 0.2, "screened hybrid": 0.5, "r²SCAN+rVV10": 0.07, "rev-vdW-DF2": 0.04, "r²SCAN+rVV10 with spin–orbit coupling": -0.1}, "below_the_conduction_band_eV": {"HSE06": 2.16, "screened hybrid": 2.42, "r²SCAN+rVV10": 1.91, "rev-vdW-DF2": 1.82, "r²SCAN+rVV10 with spin–orbit coupling": 1.81}}, {"transition": "(0/-1)", "from_the_vacuum_eV": {"HSE06": -4.8, "screened hybrid": -4.81, "r²SCAN+rVV10": -4.79, "rev-vdW-DF2": -4.87, "r²SCAN+rVV10 with spin–orbit coupling": -4.79}, "above_the_valence_band_eV": {"HSE06": 1.31, "screened hybrid": 1.62, "r²SCAN+rVV10": 1.16, "rev-vdW-DF2": 1.06, "r²SCAN+rVV10 with spin–orbit coupling": 0.93}, "below_the_conduction_band_eV": {"HSE06": 1.05, "screened hybrid": 1.31, "r²SCAN+rVV10": 0.81, "rev-vdW-DF2": 0.8, "r²SCAN+rVV10 with spin–orbit coupling": 0.78}}, {"transition": "(-1/-2)", "from_the_vacuum_eV": {"HSE06": -3.78, "screened hybrid": -3.8, "r²SCAN+rVV10": -3.82, "rev-vdW-DF2": -3.9, "r²SCAN+rVV10 with spin–orbit coupling": -3.81}, "above_the_valence_band_eV": {"HSE06": 2.33, "screened hybrid": 2.63, "r²SCAN+rVV10": 2.13, "rev-vdW-DF2": 2.03, "r²SCAN+rVV10 with spin–orbit coupling": 1.92}, "below_the_conduction_band_eV": {"HSE06": 0.03, "screened hybrid": 0.3, "r²SCAN+rVV10": -0.16, "rev-vdW-DF2": -0.17, "r²SCAN+rVV10 with spin–orbit coupling": -0.21}}], "agreement_of_the_methods": "HSE06, r²SCAN+rVV10 and rev-vdW-DF2 agree on the sign of the formation energy from the elements, and span 0.35 eV, or 5% of the largest. HSE06, screened hybrid, r²SCAN+rVV10 and rev-vdW-DF2 agree on its charge at mid-gap. From the vacuum, the 4 functionals' (+1/0) levels span 0.04 eV, or 2% of HSE06's gap. From the vacuum, the 4 functionals' (0/-1) levels span 0.08 eV, or 3% of HSE06's gap. From the vacuum, the 4 functionals' (-1/-2) levels span 0.12 eV, or 5% of HSE06's gap.", "states": [{"charge": 1, "method": "HSE06", "net_spin_μB": 1, "structure": "One Zn lies 0.26 Å sideways from a site of W, with 5 S at 2.33, 2.38 (×2) and 2.46 (×2) Å and 4 W at 3.02 (×2) and 3.26 (×2) Å. A site of S is empty, and around it W–W is 3.17 Å, against 3.16 Å in the perfect sheet. The two sites are 2.40 Å apart.", "largest_moments_μB": ["W 0.18", "W 0.18", "W 0.16", "W 0.15"], "Bader_charges_e": ["Zn +0.92"], "one_electron_levels_in_the_gap_eV": {"HSE06": ["0.23: up, filled, 64% on W, 34% on S", "0.83: up, empty, 55% on W, 40% on S, 5% on Zn", "1.38: up, empty, 62% on W, 34% on S", "2.03: up, empty, 73% on W, 26% on S", "2.32: up, empty, 68% on W, 32% on S", "0.07: down, filled, 65% on W, 34% on S", "0.84: down, empty, 54% on W, 42% on S, 5% on Zn", "0.95: down, empty, 63% on W, 35% on S", "1.50: down, empty, 63% on W, 33% on S", "2.01: down, empty, 70% on W, 29% on S"], "r²SCAN+rVV10 with spin–orbit coupling": ["0.08: filled", "0.32 (×2): empty", "0.48: empty", "0.76: empty", "0.87: empty", "1.36 (×2): empty", "1.64: empty"]}, "charge_correction_eV": 0.75, "nearest_atoms": ["Zn 0.00 -1.04 -0.07", "S 0.00 0.90 -1.36", "S 1.68 -1.69 1.49", "S -1.68 -1.69 1.49", "S 1.74 -1.78 -1.65", "S -1.74 -1.78 -1.65", "W 1.59 2.03 -0.10", "W -1.58 2.03 -0.10", "W 1.70 -3.54 -0.06", "W -1.70 -3.54 -0.06", "S -3.09 1.05 1.49", "S 3.09 1.05 1.49", "S -1.55 3.75 1.53", "S 1.55 3.75 1.53", "W 3.25 -0.78 -0.07", "W -3.25 -0.78 -0.07", "S 0.00 -4.35 1.48", "S 0.00 -4.39 -1.58"], "next_states_found": [{"higher_by_eV": {"HSE06": 0.11}, "net_spin_μB": 3, "structure": "One Zn lies 0.14 Å along the normal and 0.29 Å sideways from a site of W, with 5 S at 2.39 and 2.41 (×4) Å and 4 W at 2.99 (×2) and 3.25 (×2) Å. A site of S is empty, and around it W–W is 3.20 Å, against 3.16 Å in the perfect sheet. The two sites are 2.40 Å apart."}]}, {"charge": 0, "method": "HSE06", "net_spin_μB": 2, "structure": "One Zn lies 0.08 Å along the normal and 0.27 Å sideways from a site of W, with 5 S at 2.37, 2.39 (×2) and 2.43 (×2) Å and 4 W at 3.00 (×2) and 3.24 (×2) Å. A site of S is empty, and around it W–W is 3.10 Å, against 3.16 Å in the perfect sheet. The two sites are 2.40 Å apart.", "largest_moments_μB": ["W 0.31", "W 0.31", "W 0.22", "W 0.22", "W 0.14", "W 0.14", "S 0.07"], "Bader_charges_e": ["Zn +0.93"], "one_electron_levels_in_the_gap_eV": {"HSE06": ["0.02: up, filled, 65% on W, 34% on S", "0.33: up, filled, 57% on W, 39% on S", "0.40: up, filled, 63% on W, 36% on S", "1.44: up, empty, 62% on W, 35% on S", "2.11: up, empty, 75% on W, 24% on S", "0.16: down, filled, 66% on W, 33% on S", "1.19 (×2): down, empty, 58% on W, 38% on S", "1.69: down, empty, 63% on W, 32% on S", "2.22: down, empty, 71% on W, 29% on S"], "r²SCAN+rVV10 with spin–orbit coupling": ["0.11: filled", "0.29: filled", "0.55: empty", "0.71: empty", "0.85: empty", "1.02: empty", "1.48: empty", "1.54: empty"]}, "nearest_atoms": ["Zn 0.00 -1.04 -0.14", "S 0.00 0.95 -1.42", "S 1.65 -1.67 1.47", "S -1.65 -1.67 1.47", "S 1.73 -1.78 -1.68", "S -1.73 -1.78 -1.68", "W -1.55 2.07 -0.13", "W 1.55 2.07 -0.13", "W 1.65 -3.55 -0.05", "W -1.65 -3.55 -0.05", "S 3.05 1.05 1.47", "S -3.05 1.05 1.47", "S -1.54 3.77 1.52", "S 1.54 3.77 1.52", "W 3.23 -0.80 -0.08", "W -3.23 -0.80 -0.08", "S 0.00 -4.43 -1.58"], "next_states_found": [{"higher_by_eV": {"HSE06": 0.02}, "net_spin_μB": 0, "structure": "One Zn lies 0.10 Å along the normal and 0.24 Å sideways from a site of W, with 5 S at 2.37, 2.39 (×2) and 2.43 (×2) Å and 4 W at 3.02 (×2) and 3.24 (×2) Å. A site of S is empty, and around it W–W is 3.10 Å, against 3.16 Å in the perfect sheet. The two sites are 2.40 Å apart. Its moments are opposed (a broken-symmetry state), so this isn't a true gap between multiplets."}, {"higher_by_eV": {"HSE06": 0.42}, "net_spin_μB": 4, "structure": "One Zn lies 0.18 Å along the normal and 0.18 Å sideways from a site of W, with 5 S at 2.37, 2.40 (×2) and 2.44 (×2) Å and 4 W at 3.07 (×2) and 3.24 (×2) Å. A site of S is empty, and around it W–W is 3.17 Å, against 3.16 Å in the perfect sheet. The two sites are 2.40 Å apart."}]}, {"charge": -1, "method": "HSE06", "net_spin_μB": 1, "structure": "One Zn lies 0.12 Å along the normal and 0.31 Å sideways from a site of W, with 5 S at 2.39 (×2), 2.41 (×2) and 2.45 Å and 4 W at 2.94 (×2) and 3.23 (×2) Å. A site of S is empty, and around it W–W is 3.04 Å, against 3.16 Å in the perfect sheet. The two sites are 2.40 Å apart.", "largest_moments_μB": ["W 0.25", "W 0.25", "W 0.10", "W 0.10"], "Bader_charges_e": ["Zn +0.94"], "one_electron_levels_in_the_gap_eV": {"HSE06": ["0.09: up, filled, 66% on W, 33% on S", "0.61: up, filled, 62% on W, 37% on S", "0.66: up, filled, 56% on W, 39% on S, 5% on Zn", "1.62: up, empty, 62% on W, 35% on S", "2.28: up, empty, 74% on W, 25% on S", "0.25: down, filled, 67% on W, 32% on S", "0.68: down, filled, 55% on W, 40% on S, 5% on Zn", "1.43: down, empty, 60% on W, 38% on S", "1.74: down, empty, 63% on W, 33% on S"], "r²SCAN+rVV10 with spin–orbit coupling": ["0.06: filled", "0.10: filled", "0.36: filled", "0.52 (×2): filled", "0.85: empty", "1.09: empty", "1.14: empty", "1.63: empty", "1.66: empty"]}, "charge_correction_eV": 0.79, "nearest_atoms": ["Zn 0.00 -1.07 -0.19", "S 0.00 1.02 -1.49", "S 1.63 -1.64 1.45", "S -1.63 -1.64 1.45", "S 1.74 -1.76 -1.71", "S -1.74 -1.76 -1.71", "W -1.52 2.11 -0.15", "W 1.52 2.11 -0.15", "W -1.59 -3.54 -0.06", "W 1.59 -3.54 -0.06", "S 3.02 1.07 1.44", "S -3.02 1.07 1.44", "S -1.52 3.80 1.51", "S 1.53 3.80 1.51", "W 3.21 -0.80 -0.09", "W -3.21 -0.80 -0.09", "S 0.00 -4.45 -1.59"], "next_states_found": [{"higher_by_eV": {"HSE06": 0.26}, "net_spin_μB": 3, "structure": "One Zn lies 0.11 Å along the normal and 0.10 Å sideways from a site of W, with 5 S at 2.37, 2.42 (×2) and 2.44 (×2) Å and 6 W at 3.14 (×2), 3.22 (×2) and 3.30 (×2) Å. A site of S is empty, and around it W–W is 3.04 Å, against 3.16 Å in the perfect sheet. The two sites are 2.40 Å apart."}]}, {"charge": -2, "method": "HSE06", "net_spin_μB": 0, "structure": "One Zn lies 0.10 Å along the normal and 0.38 Å sideways from a site of W, with 5 S at 2.37 (×2), 2.41 (×2) and 2.45 Å and 4 W at 2.89 (×2) and 3.25 (×2) Å. A site of S is empty, and around it W–W is 3.11 Å, against 3.16 Å in the perfect sheet. The two sites are 2.40 Å apart.", "Bader_charges_e": ["Zn +0.94"], "one_electron_levels_in_the_gap_eV": {"HSE06": ["0.14: up, filled, 86% on S, 7% on W, 7% on Zn", "0.33: up, filled, 67% on W, 32% on S", "0.92: up, filled, 53% on W, 41% on S, 5% on Zn", "0.95: up, filled, 61% on W, 37% on S", "1.87: up, empty, 63% on W, 34% on S", "0.14: down, filled, 86% on S, 7% on W, 7% on Zn", "0.33: down, filled, 67% on W, 32% on S", "0.92: down, filled, 53% on W, 41% on S, 5% on Zn", "0.95: down, filled, 61% on W, 37% on S", "1.87: down, empty, 63% on W, 34% on S"], "r²SCAN+rVV10 with spin–orbit coupling": ["0.10 (×2): filled", "0.19 (×2): filled", "0.64 (×2): filled", "0.78 (×2): filled", "1.26 (×2): empty"]}, "charge_correction_eV": 3.16, "nearest_atoms": ["Zn 0.00 -1.10 -0.16", "S 0.00 1.00 -1.41", "S 1.64 -1.60 1.47", "S -1.64 -1.60 1.47", "S 1.74 -1.72 -1.70", "S -1.74 -1.72 -1.70", "W -1.56 2.09 -0.14", "W 1.56 2.09 -0.14", "W 1.62 -3.50 -0.05", "W -1.62 -3.50 -0.05", "S 3.07 1.10 1.46", "S -3.07 1.10 1.46", "S -1.54 3.81 1.51", "S 1.54 3.81 1.51", "W 3.23 -0.73 -0.10", "W -3.23 -0.73 -0.10", "S 0.00 -4.39 -1.58", "S 0.00 -4.34 1.52"], "next_states_found": [{"higher_by_eV": {"HSE06": 0.21}, "net_spin_μB": 2, "structure": "One Zn lies 0.16 Å along the normal and 0.11 Å sideways from a site of W, with 5 S at 2.41 (×3) and 2.43 (×2) Å and 6 W at 3.12 (×2), 3.20 (×2) and 3.32 (×2) Å. A site of S is empty, and around it W–W is 3.00 Å, against 3.16 Å in the perfect sheet. The two sites are 2.40 Å apart."}]}], "lowest_neutral_shapes_of_the_search": [{"method": "r²SCAN+rVV10, roughly, in the small cell", "above_the_lowest_eV": 0.0, "net_spin_μB": 2, "structure": "One Zn lies 0.08 Å along the normal and 0.31 Å sideways from a site of W, with 5 S at 2.36, 2.38 (×2) and 2.42 (×2) Å and 4 W at 2.96 (×2), 3.23 and 3.26 Å. A site of S is empty, and around it W–W is 3.15 Å, against 3.17 Å in the perfect sheet. The two sites are 2.40 Å apart."}, {"method": "r²SCAN+rVV10, roughly, in the small cell", "above_the_lowest_eV": 1.3, "net_spin_μB": 0, "structure": "One S lies 1.39 Å from the sheet's middle plane, in a hollow, with 1 Zn at 2.34 Å and 2 W at 2.54 Å. One Zn lies 0.35 Å along the normal and 0.27 Å sideways from a site of W, with 5 S at 2.31, 2.34 (×2), 2.36 and 2.39 Å and 4 W at 3.04 (×2), 3.22 and 3.24 Å. A site of S is empty, and around it W–W is 3.24 Å, against 3.17 Å in the perfect sheet. A site of S is empty, and around it W–W is 3.25 Å, against 3.17 Å in the perfect sheet."}], "run_times": ["r²SCAN+rVV10 single point in our DFT code (48 atoms): 13 s on 4 vCPUs (AMD EPYC).", "r²SCAN+rVV10 rough relaxations of the search, up to eight in turn, in our DFT code, 20 runs (47 atoms): 57 to 1,163 s each on 4 vCPUs (AMD EPYC 9755).", "relaxations with a learned potential, and not DFT (47 atoms): 3 s on one shared H100.", "r²SCAN+rVV10 single point in our DFT code, 7 runs (107 to 108 atoms): 21 to 118 s each on 16 vCPUs (AMD EPYC, AMD EPYC 9755, Intel Xeon 6975P-C).", "r²SCAN+rVV10 relaxation in our DFT code, 12 runs (107 atoms): 62 to 219 s each on 16 vCPUs (AMD EPYC 9755, Intel Xeon 6975P-C).", "HSE06 single point in our DFT code (108 atoms): 15 s on one H200.", "HSE06 relaxation in our DFT code, 15 runs (107 atoms): 12 to 36 s each on one H100.", "HSE06 search for a lower electronic state in our DFT code, 5 runs (107 atoms): 31 to 77 s each on one H100.", "r²SCAN+rVV10 search for a lower electronic state in our DFT code, 6 runs (107 atoms): 307 to 1,591 s each on 16 vCPUs (AMD EPYC 9755).", "screened hybrid single point in our DFT code (108 atoms): 20 s on one H200.", "screened hybrid single point with a search for a lower electronic state in our DFT code, 5 runs (107 atoms): 36 to 79 s each on one H100.", "rev-vdW-DF2 single point in our DFT code (108 atoms): 19 s on 16 vCPUs (AMD EPYC).", "rev-vdW-DF2 relaxation with a search for a lower electronic state in our DFT code, 5 runs (107 atoms): 90 to 240 s each on 16 vCPUs (AMD EPYC 9755, Intel Xeon 6975P-C).", "r²SCAN+rVV10 spin–orbit single point in our DFT code (108 atoms): 9 s on one H200.", "r²SCAN+rVV10 spin–orbit single point with a search for a lower electronic state in our DFT code, 5 runs (107 atoms): 15 to 35 s each on one H100."]}